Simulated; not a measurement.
{"formula": "C13H17ClN4O3", "space_group": "P-1", "property": "relaxed structure and formation energy", "method": {"name": "r²SCAN+rVV10", "program": "dft", "known_error": "On molecular and organic crystals with hydrogen in our tests, none with a Hubbard U, it put 14 formation energies 0.1 eV per atom below their measured enthalpies, and made volumes 5% too small, on average. Its competing phases and elements may have used any of our builds. Put on one zero, their energies agreed within 0.13 meV per atom in nine of ten, but about one magnetic run in fifty ended in another state."}, "notes": ["The hull is built from a list of measured and predicted phases of these elements, in the same method. Most of those were relaxed by a learned potential and then loosely by DFT, which in a few left the potential's cell as it was.", "The formation energy leaves out zero-point energy, which matters with so much hydrogen, and in our tests those of compounds rich in N–H bonds lay 0.06 to 0.19 eV per atom below their measured enthalpies.", "The cohesive energy is relative to free atoms, and not to free molecules.", "An organic compound can lie far above the hull and still keep, since its bonds change only over high barriers.", "The groups are judged by their atoms' distances, and leave out bonds to metals.", "A label such as C1 counts that element's sites, in the structure's order.", "The formation energy is relative to graphite, H₂ molecules, O₂ molecules, N₂ molecules and Cl₂ molecules.", "Our list of phases has no other structure of this formula, so none was compared.", "In a crystal of molecules, the gap in r²SCAN+rVV10 was typically 35 to 45% narrower than by G₀W₀ in our tests."], "structure": {"cell": {"a": 6.994, "b": 9.888, "c": 9.857, "alpha": 84, "beta": 80.09, "gamma": 89.2}, "sites": [["C", "2i", 0.1434, 0.1016, 0.2544], ["C", "2i", 0.189, 0.7828, 0.3481], ["C", "2i", 0.2174, 0.6581, 0.4218], ["C", "2i", 0.2221, 0.8953, 0.4133], ["C", "2i", 0.2482, 0.0959, 0.4849], ["C", "2i", 0.2487, 0.4421, 0.9174], ["C", "2i", 0.2775, 0.8851, 0.546], ["C", "2i", 0.277, 0.6437, 0.5513], ["C", "2i", 0.2959, 0.3463, 0.0368], ["C", "2i", 0.3023, 0.1031, 0.1272], ["C", "2i", 0.3066, 0.7577, 0.6148], ["C", "2i", 0.3159, 0.2788, 0.7634], ["C", "2i", 0.3618, 0.1727, 0.8753], ["H", "2i", 0.0132, 0.0516, 0.2363], ["H", "2i", 0.1027, 0.2045, 0.2783], ["H", "2i", 0.0944, 0.4339, 0.911], ["H", "2i", 0.1034, 0.1954, 0.0123], ["H", "2i", 0.1481, 0.7883, 0.2463], ["H", "2i", 0.1618, 0.2747, 0.7546], ["H", "2i", 0.2086, 0.3703, 0.1339], ["H", "2i", 0.2429, 0.2055, 0.4812], ["H", "2i", 0.2785, 0.5469, 0.9328], ["H", "2i", 0.2969, 0.5433, 0.6018], ["H", "2i", 0.3106, 0.004, 0.0872], ["H", "2i", 0.3182, 0.0715, 0.8573], ["H", "2i", 0.345, 0.7491, 0.7173], ["H", "2i", 0.4034, 0.2592, 0.6649], ["H", "2i", 0.444, 0.1309, 0.1484], ["H", "2i", 0.4501, 0.3502, 0.0433], ["H", "2i", 0.5158, 0.1755, 0.8823], ["O", "2i", 0.1077, 0.5473, 0.2559], ["O", "2i", 0.2206, 0.4249, 0.4191], ["O", "2i", 0.3635, 0.4118, 0.7903], ["N", "2i", 0.1803, 0.5358, 0.3615], ["N", "2i", 0.2056, 0.0332, 0.377], ["N", "2i", 0.2543, 0.2032, 0.0138], ["N", "2i", 0.2916, 0.0123, 0.5878], ["Cl", "2i", 0.1819, 0.8121, 0.9789]], "relaxed_in": "r²SCAN+rVV10", "before_relaxation": {"source": "a measured one from the Crystallography Open Database", "space_group": "P-1", "cell": {"a": 7.052, "b": 9.954, "c": 9.989, "alpha": 83.61, "beta": 80.39, "gamma": 89.48}, "sites": [["C", "2i", 0.1412, 0.101, 0.2494], ["C", "2i", 0.1943, 0.7844, 0.3464], ["C", "2i", 0.2223, 0.6623, 0.4222], ["C", "2i", 0.2224, 0.8978, 0.41], ["C", "2i", 0.2437, 0.0987, 0.4777], ["C", "2i", 0.2457, 0.44, 0.9115], ["C", "2i", 0.2732, 0.89, 0.5413], ["C", "2i", 0.2756, 0.6497, 0.5518], ["C", "2i", 0.292, 0.3453, 0.0308], ["C", "2i", 0.298, 0.1036, 0.124], ["C", "2i", 0.301, 0.7645, 0.6128], ["C", "2i", 0.3083, 0.2758, 0.7626], ["C", "2i", 0.354, 0.1712, 0.8745], ["H", "2i", 0.027, 0.0561, 0.2346], ["H", "2i", 0.1072, 0.1899, 0.2691], ["H", "2i", 0.108, 0.4332, 0.9089], ["H", "2i", 0.121, 0.1956, 0.0111], ["H", "2i", 0.161, 0.7889, 0.2591], ["H", "2i", 0.1719, 0.2723, 0.757], ["H", "2i", 0.214, 0.3655, 0.1152], ["H", "2i", 0.237, 0.1954, 0.474], ["H", "2i", 0.275, 0.5293, 0.9245], ["H", "2i", 0.29, 0.5606, 0.5972], ["H", "2i", 0.3047, 0.016, 0.0913], ["H", "2i", 0.315, 0.0832, 0.8618], ["H", "2i", 0.331, 0.7586, 0.704], ["H", "2i", 0.386, 0.2583, 0.676], ["H", "2i", 0.422, 0.1314, 0.1411], ["H", "2i", 0.428, 0.3499, 0.0364], ["H", "2i", 0.489, 0.1739, 0.8801], ["O", "2i", 0.1275, 0.5472, 0.256], ["O", "2i", 0.2302, 0.4299, 0.4233], ["O", "2i", 0.3576, 0.4084, 0.7867], ["N", "2i", 0.1921, 0.5382, 0.3628], ["N", "2i", 0.2052, 0.0347, 0.371], ["N", "2i", 0.2486, 0.2025, 0.0107], ["N", "2i", 0.285, 0.0178, 0.5813], ["Cl", "2i", 0.1859, 0.8099, 0.9788]]}}, "values": {"formation_energy_eV_per_atom": -0.179, "energy_above_hull_meV_per_atom": 287, "cohesive_energy_eV_per_atom": 4.63, "band_gap_eV": 2.5, "gap_is_direct": false, "least_direct_gap_eV": 2.52, "density_g_per_cm3": 1.56, "volume_Å3_per_atom": 8.79, "magnetic_order": "none", "covalent_groups_of_non_metals_per_formula_unit": {"C13H17N4O3": 1}, "dimensions_of_bonding": 0, "is_polar": false, "nearest_neighbours_Å": {"H–N": 1.06, "C–H": 1.08, "O–N": 1.23, "C–N": 1.31, "C–O": 1.42, "H–Cl": 1.98}, "neighbours": {"C1, C9, C10 and C13": "2 H at 1.09 Å (107 to 111° apart), 1 N at 1.45 to 1.50 Å and 1 C at 1.51 to 1.52 Å (N–C–C 109 to 112°)", "C2, C8 and C11": "1 H at 1.08 to 1.09 Å and 2 C at 1.38 to 1.40 Å (C–C–C 115 to 120°)", "C3, C4 and C7": "2 C at 1.38 to 1.42 Å and 1 N at 1.37 to 1.45 Å", "C5": "1 H at 1.08 Å and 2 N at 1.31 and 1.36 Å (N–C–N 114°)", "C6 and C12": "2 H at 1.09 to 1.10 Å (108 to 109° apart), 1 O at 1.42 Å and 1 C at 1.51 Å (O–C–C 111°)", "H1, H2, H3, H5, H6, H7, H8, H9, H10, H11, H12, H13, H14, H15, H16 and H17": "1 C at 1.08 to 1.10 Å", "H4": "1 N at 1.06 Å, facing 1 Cl at 1.98 Å (N–H···Cl 176°)", "O1 and O2": "1 N at 1.23 Å", "O3": "2 C at 1.42 Å (109° apart)", "N1": "2 O at 1.23 Å (123° apart) and 1 C at 1.45 Å", "N2": "3 C (1 at 1.36, 1 at 1.38 and 1 at 1.45 Å)", "N3": "1 H at 1.06 Å and 3 C (1 at 1.49 and 2 at 1.50 Å)", "N4": "2 C at 1.31 and 1.37 Å (104° apart)", "Cl": "1 H at 1.98 Å"}, "lowest_mixture_of_other_formulas": [{"formula": "NH3·H2O", "space_group": "Pbca", "share_of_atoms": 0.368, "formation_energy_eV_per_atom": -0.675}, {"formula": "C", "share_of_atoms": 0.329}, {"formula": "NH4Cl", "space_group": "P-43m", "share_of_atoms": 0.158, "formation_energy_eV_per_atom": -0.706, "structure_is_from": "the Materials Project"}, {"formula": "NH4CH2O2N", "space_group": "Ibam", "share_of_atoms": 0.145, "formation_energy_eV_per_atom": -0.731, "structure_is_from": "the Materials Project"}], "energy_above_that_mixture_meV_per_atom": 287}, "measured": ["Measured at 100 K: a = 7.052 Å, b = 9.954 Å, c = 9.989 Å, α = 83.61°, β = 80.39° and γ = 89.48° (Acta Crystallographica E, 2005; COD 2204926). The relaxed volume is 2.8% smaller. In the measured cell, the relaxed fractional coordinates put every atom but H within 0.14 Å of its measured place, and every H within 0.21 Å. A measured place of H is often rough, above all where it was found with X-rays, which hardly see H and put it too near the atom that it is bonded to."], "notes_on_the_results": {"notes": ["DFT reaches this structure both by itself and after a learned potential has taken the relaxation's first steps. No distortion of lower symmetry was looked for, except any that an order of spins or orbitals brings, so the crystal may be unstable against one.", "The strongest bonds, judged by their lengths, form separate C₁₃H₁₇O₃N₄ groups and single Cl atoms, and the shortest contact between those is H–Cl at 1.98 Å. Between atoms other than H it is N–Cl at 3.04 Å.", "No moments survive from a start with parallel spins.", "The band gap is indirect, from Γ to a point near k = (0.28, 0.18, 0.26). At their nearest, the two edges' k-points lie 0.30 Å⁻¹ apart. The least direct gap lies at the zone-boundary point k = (0, 0, 0.5). Here k is in the reciprocal axes of the conventional cell."]}, "run_times": {"relaxation_and_ground_state": ["The learned potential PET-MAD, first guess at the structure, which DFT may not use (76 atoms): 71 s on 4 vCPUs (AMD EPYC).", "r²SCAN+rVV10 single point, 2 runs (76 atoms, 18 k-points, spin-polarised): 14 to 19 s each on 16 vCPUs.", "r²SCAN+rVV10 relaxation, 3 runs (76 atoms): from 32 s (12 k-points, 14 steps) to 77 s (18 k-points, 15 steps) on 16 vCPUs (Intel Xeon), summing to 2.8 min.", "r²SCAN+rVV10 single point with band energies, 3 runs (76 atoms, 18 k-points): from 15 s (bands at 45 k-points) to 34 s (bands at 95 k-points) on 16 vCPUs, summing to 71 s.", "Together these used 77 vCPU-minutes."]}}